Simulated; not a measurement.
{"formula": "Ba4IrAuI2", "space_group": "P2/m", "property": "Mössbauer parameters", "of": {"nucleus": "197Au"}, "method": {"name": "r²SCAN+rVV10", "program": "our DFT code", "known_error": "Those of linear gold(I) were 11 to 38% too small, and those of square-planar gold(III) up to 1.9 mm/s off, most of all where the measured one is near zero."}, "notes": ["Spin–orbit coupling is left out, which can move the gradients at and beside Ir, Au and I. In our tests it moved some heavy elements' by next to nothing, and Bi's in Bi₂Se₃ by over half.", "The line was fitted to shifts from −1.47 to +2.45 mm/s, so one outside that range may be further off."], "structure": {"cell": {"a": 7.932, "b": 4.563, "c": 8.911, "beta": 106.71}, "sites": [["Ba", "2m", 0.2442, 0, 0.7942], ["Ba", "2n", 0.2185, 0.5, 0.1993], ["Ir", "1a", 0, 0, 0], ["Au", "1e", 0.5, 0.5, 0], ["I", "1f", 0, 0.5, 0.5], ["I", "1g", 0.5, 0, 0.5]], "relaxed_in": "r²SCAN+rVV10", "starting_structure": "a calculated one from the Alexandria database"}, "values": {"sites": {"Au": {"isomer_shift_mm_per_s": null, "quadrupole_splitting_mm_per_s": 1.4, "Vzz_1e21_V_per_m2": 12.0, "asymmetry": 0.78, "Vzz_axis": "at 27° to its shortest bond (to Ba)"}}}, "ground_state": {"method": "r²SCAN+rVV10", "program": "our DFT code", "energy_above_hull_meV_per_atom": 21, "magnetic_order": "none"}, "repeats": [{"of": "a Mössbauer calculation", "report": ["Where the record gives no value, any figure that this repeat has for it isn't a value either.", "Mössbauer parameters of ¹⁹⁷Au, by VASP in r²SCAN+rVV10, for the crystal at rest and without moments. Every atom is held where it was in our DFT code's calculation of the quadrupole splitting.", "Au: quadrupole splitting +1.38 mm/s, from Vzz = +11.8 at 26° to its shortest bond (to Ba) and η = 0.81.", "The isomer shift isn't repeated, since VASP gives no density at a nucleus.", "Vzz is in 10²¹ V/m², and the splitting is for Q = +547 mb.", "Spin–orbit coupling is left out, which can move the gradients at and beside Ir, Au and I.", "The number of sites follows from the structure, which the repeat holds, so it isn't checked.", "In our repeats of about 150 crystals, VASP's gradients of over 10²¹ V/m² at Os to Hg differed in size from those of our DFT code by a median 19%, and were the larger four times in five."]}], "notes_on_the_results": {"notes": ["The parameters are for atoms at rest. Velocities are for the γ ray of 77.3 keV. The splitting has the sign of eQVzz, for the ground level's tabulated quadrupole moment Q of +547 mb (Stone, IAEA, INDC(NDS)-0833, 2021).", "At Au the isomer shift comes out as +9.01 mm/s.", "By Löwdin's projections in our DFT code, Au's d orbitals hold 9.71 electrons, and dxy + dx²−y² − (dxz + dyz)/2 − dz² is +0.01, with z along the axis of Vzz. These counts move charge from anions to cations, so they compare only between sites with like neighbours, and to about 0.03 electron. A positive imbalance makes Vzz more positive, but uneven p orbitals, which aren't counted, often outweigh it.", "The isomer shift is against a source in Pt, from the density at the nucleus by a straight line that is fitted to the measured shifts of 12 sites. It misses those by nearly a fifth of their range, so the shift isn't given as a value."]}, "run_times": {"this_property": ["Our DFT code, r²SCAN+rVV10 single point with electric field gradients (8 atoms, 1,296 k-points): 94 s on 16 vCPUs (Intel Xeon).", "Our DFT code, r²SCAN+rVV10 single point with electric field gradients on a coarser k-mesh as a check (8 atoms, 588 k-points): 68 s on 4 vCPUs (Intel Xeon).", "Our DFT code, r²SCAN+rVV10 single point (8 atoms, 288 k-points): 31 s on 16 vCPUs (Intel Xeon).", "Together these used 38 vCPU-minutes."]}}